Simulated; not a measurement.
{"formula": "CdIn2Cl2F2", "space_group": "C2/m", "property": "spin–orbit splittings at the band edges", "method": {"name": "r²SCAN with spin–orbit coupling", "program": "dft", "known_error": "In our tests on 11 semiconductors with no atom heavier than tellurium, r²SCAN's split-off energies were typically 5% under the measured ones (in Carrier and Wei, arXiv:cond-mat/0403409), while its gaps are usually too narrow, and its spin splittings have had only one test against measurement (Sakano et al., arXiv:1205.3005)."}, "notes": ["The bands, and so the gap, were made self-consistent with spin–orbit coupling, with no atom moved.", "The crystal has an inversion, which with time reversal keeps every level twofold, so no band's spins are split.", "Coordinates of k are in the reciprocal axes of the conventional cell.", "The remaining notes are on the crystal's structure and ground state.", "The gap of a halide in r²SCAN+rVV10 is typically 25 to 35% too narrow, by our tests."], "structure": {"cell": {"a": 12.796, "b": 3.742, "c": 7.025, "beta": 108.64}, "sites": [["Cd", "2a", 0, 0, 0], ["In", "4i", 0.2139, 0, 0.73], ["Cl", "4i", 0.4809, 0, 0.7366], ["F", "4i", 0.1856, 0, 0.0556]], "relaxed_in": "r²SCAN+rVV10", "starting_structure": "a calculated one from the Alexandria database"}, "values": {"r²SCAN_gap_without_the_coupling_eV": 2.62, "r²SCAN_gap_with_the_coupling_eV": 2.6, "valence_top_at": "near k = (1, 0.33, 0)", "conduction_bottom_at": "near k = (0.75, 0, 0.19)", "valence_spin_splitting_meV": 0, "valence_spin_splitting_coefficient_α_eV_Å": 0, "conduction_spin_splitting_meV": 0, "conduction_spin_splitting_coefficient_α_eV_Å": 0}, "ground_state": {"method": "r²SCAN+rVV10", "program": "dft", "energy_above_hull_meV_per_atom": 31, "magnetic_order": "none"}, "notes_on_the_results": {"notes": ["Without the coupling, neither edge is a threefold level that lies clear of the other bands, so no split-off energy is given."]}, "run_times": {"this_property": ["r²SCAN single point, 2 runs (7 atoms): 8 s (72 k-points) and 12 s (240 k-points) on 4 vCPUs (Intel Xeon).", "r²SCAN single point with band energies, 3 runs (7 atoms, 72 k-points): from 13 s (bands at 59 k-points) to 14 s (bands at 139 k-points) on 4 vCPUs (Intel Xeon), summing to 40 s.", "r²SCAN+SOC single point with band energies (7 atoms, 72 k-points, with a search for the band edges over many further k-points): 9 s on 16 vCPUs (Intel Xeon).", "Together these used 6.4 vCPU-minutes."]}}